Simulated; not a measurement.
{"formula": "NiRhIr2", "space_group": "I-4m2", "property": "relaxed structure and formation energy", "method": {"name": "r²SCAN", "program": "our DFT code", "known_error": "On magnetic metals in our tests, it missed measured formation enthalpies by 0.08 eV per atom and volumes by 2% on average. Its competing phases and elements may have used any of our builds. Put on one zero, their energies agreed within 0.13 meV per atom in nine of ten, but about one magnetic run in fifty ended in another state."}, "notes": ["A learned potential took the relaxation's first steps, and DFT finished it. No distortion of lower symmetry was looked for, except any that an order of spins or orbitals brings, so the crystal may be unstable against one.", "The values with spin–orbit coupling rest on a further run, with no atom moved and the spins started along c. All the others leave it out. In our tests on six compounds, our DFT code and VASP differed by 0.01 eV per atom on average in the coupling's effect on the formation energy.", "The hull is built from a list of measured and predicted phases of these elements, in the same method. Most of those were relaxed by a learned potential and then loosely by DFT, which in a few left the potential's cell as it was.", "In our tests the cohesive energies of 22 transition metals missed by 0.4 eV per atom on average, and a compound carries its elements' errors in proportion.", "The states at the Fermi level are averaged over about 0.1 eV.", "A label such as Ir1 counts that element's sites, in the structure's order.", "The formation energy is relative to ferromagnetic fcc Ni, fcc Rh and fcc Ir.", "Our list of phases has no other structure of this formula, so none was compared.", "r²SCAN can give a metal moments that are too large, or that the real one lacks, and can choose the wrong order."], "caution": "Some of these results are doubtful; see the notes after them.", "values": {"formation_energy_eV_per_atom": -0.007, "energy_above_hull_meV_per_atom": 17, "cohesive_energy_eV_per_atom": 6.09, "band_gap_eV": 0.0, "states_at_fermi_level_per_eV_per_atom": 1.09, "unenhanced_sommerfeld_coefficient_mJ_per_K2_per_mol_of_atoms": 2.57, "density_g_per_cm3": 17.09, "volume_Å3_per_atom": 13.26, "magnetic_order": "ferromagnetic", "kind_of_order_is_decided_in_this_method": false, "net_moment_μB_per_formula_unit": 1.2, "formation_energy_with_spin_orbit_eV_per_atom": -0.017, "band_gap_with_spin_orbit_eV": 0.0, "states_at_fermi_level_with_spin_orbit_per_eV_per_atom": 1.09, "dimensions_of_bonding": 3, "is_polar": false, "nearest_neighbours_Å": {"Ni–Ir": 2.65, "Rh–Ir": 2.65}, "neighbours": {"Ni": "8 Ir (4 at 2.65 and 4 at 2.66 Å) and 4 Rh at 2.66 Å [cuboctahedron]", "Rh": "8 Ir (4 at 2.65 and 4 at 2.66 Å) and 4 Ni at 2.66 Å [cuboctahedron]", "Ir1": "4 Ni at 2.65 Å, 4 Rh at 2.66 Å and 4 Ir at 2.66 Å [cuboctahedron]", "Ir2": "4 Rh at 2.65 Å, 4 Ni at 2.66 Å and 4 Ir at 2.66 Å [cuboctahedron]"}, "shortest_distances_of_other_pairs_Å": {"Ni–Ni": 3.75, "Rh–Rh": 3.75}, "lowest_mixture_of_other_formulas": [{"formula": "NiIr", "space_group": "I4_1/amd", "share_of_atoms": 0.5, "formation_energy_eV_per_atom": -0.021, "structure_is_from": "Alexandria"}, {"formula": "Rh4Ir5", "space_group": "I4/mmm", "share_of_atoms": 0.375, "formation_energy_eV_per_atom": -0.028, "structure_is_from": "OQMD"}, {"formula": "Rh2Ir", "space_group": "Immm", "share_of_atoms": 0.125, "formation_energy_eV_per_atom": -0.025, "structure_is_from": "Alexandria"}], "energy_above_that_mixture_meV_per_atom": 17}, "structure": {"cell": {"a": 3.753, "c": 7.534}, "sites": [["Ni", "2a", 0, 0, 0], ["Rh", "2c", 0, 0.5, 0.25], ["Ir", "2b", 0, 0, 0.5], ["Ir", "2d", 0, 0.5, 0.75]], "relaxed_in": "r²SCAN", "before_relaxation": {"source": "a calculated one from the Alexandria database", "space_group": "I-4m2", "cell": {"a": 3.781, "c": 7.622}, "sites": [["Ni", "2a", 0, 0, 0], ["Rh", "2c", 0, 0.5, 0.25], ["Ir", "2b", 0, 0, 0.5], ["Ir", "2d", 0, 0.5, 0.75]]}}, "notes_on_the_results": {"notes": ["The magnetic order is undecided, since the lowest states are too close to rank with confidence."]}, "run_times": {"relaxation_and_ground_state": ["The learned potential PET-OMat, first guess at the structure, which DFT may not use (4 atoms): 7 s on 4 vCPUs (AMD EPYC).", "Our DFT code, r²SCAN single point, 4 runs (4 atoms): from 6 s (864 k-points, light settings) to 9 s (1,024 k-points, spin-polarised, light settings) on 4 vCPUs (AMD EPYC), summing to 30 s.", "Our DFT code, r²SCAN single point, 5 runs (spin-polarised): from 18 s (8 atoms, 512 k-points, light settings) to 45 s (8 atoms, 2,400 k-points) on 16 vCPUs (AMD EPYC), summing to 2.3 min.", "Our DFT code, r²SCAN relaxation (4 atoms, 800 k-points, spin-polarised, 5 steps): 17 s on 4 vCPUs (AMD EPYC).", "Our DFT code, r²SCAN relaxation, 3 runs (spin-polarised, 5 steps): from 16 s (8 atoms, 400 k-points) to 26 s (4 atoms, 4,800 k-points) on 16 vCPUs (AMD EPYC), summing to 64 s.", "Our DFT code, r²SCAN single point, 2 runs (8 atoms, 432 k-points, spin-polarised, light settings): 80 s to 2.8 min each on 4 vCPUs (AMD EPYC).", "Our DFT code, r²SCAN single point with band energies (4 atoms, 4,800 k-points, bands at 336 k-points, spin-polarised): 20 s on 16 vCPUs (AMD EPYC).", "Our DFT code, r²SCAN single point with density of states (4 atoms, 15×15×15 k-mesh, spin-polarised): 16 s on 16 vCPUs (AMD EPYC).", "Our DFT code, r²SCAN+SOC single point with density of states (4 atoms, 15×15×15 k-mesh): 35 s on 16 vCPUs (AMD EPYC).", "Together these used 92 vCPU-minutes."]}}